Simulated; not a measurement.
{"reaction": "SiMe3(OEt) + NH3 → SiMe3(NH2) + EtOH", "what": "Exchange of OEt in ethoxytrimethylsilane with NH3, in the gas", "ligands": {"Me": "methyl", "OEt": "ethoxo", "NH2": "amido"}, "about": "Each species is calculated as one uncharged molecule in vacuum, in its lowest form found, whatever its form in a real solid, liquid or vapour. Molecules are chosen to fill series, and some have never been made.", "series": ["Exchange of X in SiMe3X with NH3, in the gas", "Exchange of OEt in SiMe3(OEt) with a co-reactant, in the gas"], "method": {"program": "The DFT code, in Gaussian basis sets, with all electrons and scalar relativity (X2C).", "structures": "Shapes, conformers and spins were searched with the learned potential OrbMol-v2. The lowest few of each spin were then relaxed in PBE0-D3(BJ), which also gave the harmonic vibrations. That used x2c-TZVPPall on C and H, and the energies' basis on other atoms.", "energies": "Single points on those structures, each with a search for lower electronic states, in x2c-TZVPPall (quadruple zeta from K on) with added diffuse functions, and with no counterpoise correction. Open shells are unrestricted, and so is a singlet where that lowers it. Each species has the spin that is lowest in ωB97M-V, which is the main method. ωB97M(2) is a double hybrid.", "CCSD(T)": "On restricted Hartree–Fock orbitals, in x2c-TZVPPall, plus MP2's change on going to x2c-QZVPPall with added diffuse functions. Hf to Hg instead have cc-pwCVTZ-PP and cc-pwCVQZ-PP, with core potentials. The valence is correlated, with any shells just under it, and the rest is frozen. It isn't extrapolated to a complete basis.", "thermal_terms": "An ideal gas at 1 bar, of rigid rotors with PBE0-D3(BJ)'s unscaled harmonic vibrations. The entropy of modes under about 100 cm⁻¹ is damped by Grimme's formula. Only one conformer counts, so entropies and free energies of floppy molecules are rough. All the methods share these terms, and the spin–orbit shift.", "charges_and_bond_orders": "Intrinsic charges and spin populations come from the DFT code's own form of intrinsic atomic orbitals, and bond orders are Wiberg–Mayer indices in similar orbitals.", "spin_orbit_coupling": "Only degenerate radicals' first-order lowering is counted, from their PBE0 orbitals, or for a free atom from the DFT code's built-in PBE atom."}, "check_against_measurements": "This reaction counts as unchecked, as the check had too few cases like it. On 30 measured exchange enthalpies (nearly all the mean, per ligand, of replacing all of a centre's halides, methyls or hydrides with HF or water), ωB97M-V is off by a mean of 5 kJ/mol (11%), and passes the marks that were set beforehand.", "check_of_the_search": "Of 139 random reactions that were searched again, with 2.5 times the effort and other random starts, 0 of 263 species and 2 of 32 saddles came out over 4 kJ/mol lower. The largest fall in a barrier was 41 kJ/mol (13%). The reaction enthalpies moved by a mean of 0.1 kJ/mol (0.04%). That leaves out 1 whose repeat hadn't ended.", "products_less_reactants": {"enthalpy_at_298_K_kJ_per_mol": {"ωB97M-V": 51.3, "PBE0-D3(BJ)": 48.1, "r²SCAN-D4": 52.8, "ωB97M(2)": 51.7, "CCSD(T)": 52.8}, "agreement": "The 5 values agree on its sign. They span 5 kJ/mol, or 9% of ωB97M-V's.", "its_parts_kJ_per_mol": {"ωB97M-V electronic energy": 52.2, "spin–orbit shift": 0.0, "PBE0-D3(BJ) zero-point energy": 1.7, "heating to 298 K": -2.6}, "PBE0-D3(BJ)_entropy_at_298_K_J_per_mol_K": 23, "ωB97M-V_Gibbs_energy_at_1_bar_kJ_per_mol": {"298 K": 45, "500 K": 38, "700 K": 30}, "D3(BJ)_dispersion's_part_of_PBE0's_value_kJ_per_mol": 3.4}, "barrier": {"path": "One step, in the reactant's spin, in which one molecule of the co-reactant binds to the centre, and passes a hydrogen to the leaving ligand's donor atom. No other mechanism was searched, and one may be faster. Any complex of the two reactants isn't calculated here. Where a Lewis acid meets a base such as NH3 or H2O, the barrier from their complex can be higher by 100 kJ/mol or more.", "search": "It's the lowest found in 24 tries with the learned potential OrbMol-v2, refined in PBE0-D3(BJ). Only the potential's own saddle, which lies close by, was followed downhill to both sides.", "check_against_measurements": "This kind of step is unchecked, as the check had no such case. A check on 9 measured activation energies (of β-hydride elimination from alkyls of B, Al and Ga, and of the decay of SiH4, Si2H6 and GeH4) missed its marks, as only 5 gave a saddle in PBE0. With ωB97M-V added for such saddles, 9 of the same cases give one, and ωB97M-V is off by a mean of 10 kJ/mol (6.3%), and most on Si2H6, whose saddle lies under its products. Its changes between like molecules are 83% off, and too few are clear for a verdict.", "from_the_separate_reactants_to_the_saddle_without_tunnelling": {"enthalpy_at_298_K_kJ_per_mol": {"ωB97M-V": 143.3, "PBE0-D3(BJ)": 133.0, "r²SCAN-D4": 133.9, "ωB97M(2)": 146.6, "CCSD(T)": 148.3}, "agreement": "The 5 values agree on its sign. They span 15 kJ/mol, or 11% of ωB97M-V's.", "its_parts_kJ_per_mol": {"ωB97M-V electronic energy": 149.2, "spin–orbit shift": 0.0, "PBE0-D3(BJ) zero-point energy": -0.3, "heating to 298 K": -5.6}, "PBE0-D3(BJ)_entropy_at_298_K_J_per_mol_K": -158, "ωB97M-V_Gibbs_energy_at_1_bar_kJ_per_mol": {"298 K": 190, "500 K": 223, "700 K": 255}, "D3(BJ)_dispersion's_part_of_PBE0's_value_kJ_per_mol": -11.5}, "saddle_in_PBE0-D3(BJ)": {"imaginary_wavenumber_cm⁻¹": 656, "breaking": [{"bond": "N–H", "length_Å": 1.163, "order": 0.54}, {"bond": "Si–O", "length_Å": 2.153, "order": 0.27}], "forming": [{"bond": "O–H", "length_Å": 1.316, "order": 0.31}, {"bond": "Si–N", "length_Å": 1.892, "order": 0.6}], "moving_hydrogen's_intrinsic_charge_e": 0.35, "centre's_intrinsic_charge_e": 1.31, "atoms_Å": "Si 0.000 0.000 0.000; C 1.455 0.326 -1.196; H 2.020 1.206 -0.874; H 2.161 -0.511 -1.229; H 1.122 0.517 -2.221; C 0.901 -0.334 1.605; H 1.874 0.161 1.628; H 1.066 -1.409 1.717; H 0.305 -0.018 2.460; C -1.038 1.541 -0.240; H -1.828 1.354 -0.974; H -1.530 1.846 0.683; H -0.432 2.369 -0.611; C -3.578 -1.434 2.371; C -2.754 -0.357 1.693; O -1.689 -0.898 0.988; H -3.995 -2.120 1.631; H -2.955 -2.014 3.055; H -4.405 -0.999 2.938; H -3.410 0.241 1.040; H -2.375 0.337 2.460; N -0.665 -1.497 -0.947; H -1.521 -1.516 -0.161; H -0.917 -1.288 -1.904; H -0.058 -2.306 -0.943"}}, "rates": {"method": "Transition-state theory for this one path, with no tunnelling or recrossing, for a free precursor molecule in 100 Pa of the co-reactant. It's capped where the step or its reverse would outrun the collisions of hard spheres 5 Å across. Where the two bind by over about 90 kJ/mol, most of the precursor can be held as their complex, and reacts more slowly than this. It's the forward rate alone, in the high-pressure limit, so a small molecule at a reactor's pressure can be far slower, and a surface far faster. The rates aren't checked against measurements, and an error of 10 kJ/mol changes one 8-fold at 300 °C. The methods share their entropies, whose error can be tenfold too, and isn't in the spread.", "200 °C": {"log10_of_the_rate_per_s": {"ωB97M-V": -14.1, "PBE0-D3(BJ)": -13.0, "r²SCAN-D4": -13.1, "ωB97M(2)": -14.5, "CCSD(T)": -14.7}, "spread_across_methods_in_powers_of_ten": 1.7, "in_ωB97M-V": {"set_by": "the saddle", "ΔH_kJ_per_mol": 144, "log10_of_the_prefactor_of_exp(−ΔH/RT)_per_s": 1.7}}, "300 °C": {"log10_of_the_rate_per_s": {"ωB97M-V": -11.3, "PBE0-D3(BJ)": -10.4, "r²SCAN-D4": -10.4, "ωB97M(2)": -11.6, "CCSD(T)": -11.7}, "spread_across_methods_in_powers_of_ten": 1.4, "in_ωB97M-V": {"set_by": "the saddle", "ΔH_kJ_per_mol": 144, "log10_of_the_prefactor_of_exp(−ΔH/RT)_per_s": 1.8}}, "400 °C": {"log10_of_the_rate_per_s": {"ωB97M-V": -9.3, "PBE0-D3(BJ)": -8.5, "r²SCAN-D4": -8.6, "ωB97M(2)": -9.5, "CCSD(T)": -9.7}, "spread_across_methods_in_powers_of_ten": 1.2, "in_ωB97M-V": {"set_by": "the saddle", "ΔH_kJ_per_mol": 145, "log10_of_the_prefactor_of_exp(−ΔH/RT)_per_s": 2.0}}}, "species": [{"species": "SiMe3(OEt)", "name": "ethoxytrimethylsilane", "formula": "C5H14OSi", "spin": "singlet", "starts_relaxed": {"by the learned potential": 32, "by DFT, until clearly higher": 3}, "in_PBE0-D3(BJ)": {"bonds_to_the_centre": [{"ligand": "Me", "count": 3, "distances_Å": {"Si–C": 1.87}, "bond_order": 0.85, "relaxed_force_constant_N_per_m": 284, "ligand's_intrinsic_charge_e": -0.32}, {"ligand": "OEt", "count": 1, "distances_Å": {"Si–O": 1.655}, "bond_order": 0.77, "relaxed_force_constant_N_per_m": 434, "ligand's_intrinsic_charge_e": -0.46}], "angles_degrees": {"C–Si–C": [109, 111], "C–Si–O": [105, 110]}, "centre's_charge_e": {"intrinsic": 1.39, "Bader": 2.97}, "dipole_moment_D": 0.94, "highest_filled_level_eV": -7.56, "orbital_gap_eV": 7.32, "zero_point_energy_kJ_per_mol": 476.3, "entropy_at_298_K_J_per_mol_K": 431, "strongest_harmonic_infrared_bands_[cm⁻¹,km/mol]": [[859, 210], [876, 125], [977, 99], [1157, 278], [1274, 131]], "atoms_Å": "Si 0.000 0.000 0.000; C 1.432 -0.939 -0.753; H 2.296 -0.283 -0.886; H 1.747 -1.771 -0.119; H 1.164 -1.343 -1.732; C 0.494 0.634 1.689; H 1.338 1.324 1.610; H 0.799 -0.179 2.352; H -0.332 1.166 2.165; C -0.539 1.396 -1.106; H -0.844 1.019 -2.084; H -1.387 1.929 -0.671; H 0.272 2.113 -1.256; C -2.707 -2.814 0.778; C -1.345 -2.174 0.883; O -1.324 -0.986 0.127; H -3.476 -2.138 1.154; H -2.939 -3.048 -0.262; H -2.743 -3.738 1.358; H -1.114 -1.959 1.935; H -0.577 -2.869 0.519"}}, {"species": "NH3", "name": "ammonia", "formula": "H3N", "smiles": "N", "spin": "singlet"}, {"species": "SiMe3(NH2)", "name": "aminotrimethylsilane", "formula": "C3H11NSi", "spin": "singlet", "starts_relaxed": {"by the learned potential": 24, "by DFT, until clearly higher": 1}, "in_PBE0-D3(BJ)": {"bonds_to_the_centre": [{"ligand": "Me", "count": 3, "distances_Å": {"Si–C": 1.869}, "bond_order": 0.88, "relaxed_force_constant_N_per_m": 289, "ligand's_intrinsic_charge_e": -0.3}, {"ligand": "NH2", "count": 1, "distances_Å": {"Si–N": 1.732}, "bond_order": 0.88, "relaxed_force_constant_N_per_m": 368, "ligand's_intrinsic_charge_e": -0.38}], "angles_degrees": {"C–Si–C": [109, 112], "C–Si–N": [107, 114]}, "centre's_charge_e": {"intrinsic": 1.31, "Bader": 2.94}, "dipole_moment_D": 0.71, "highest_filled_level_eV": -6.98, "orbital_gap_eV": 6.68, "zero_point_energy_kJ_per_mol": 358.1, "entropy_at_298_K_J_per_mol_K": 376, "strongest_harmonic_infrared_bands_[cm⁻¹,km/mol]": [[397, 173], [853, 102], [903, 303], [1272, 97], [3123, 52]], "atoms_Å": "Si 0.000 0.000 0.000; C 1.824 -0.178 -0.367; H 2.360 -0.577 0.496; H 2.266 0.786 -0.629; H 1.992 -0.854 -1.210; C -0.301 1.080 1.496; H 0.221 0.689 2.372; H -1.366 1.134 1.735; H 0.047 2.100 1.318; C -0.840 0.781 -1.486; H -1.915 0.887 -1.319; H -0.703 0.169 -2.381; H -0.436 1.774 -1.696; N -0.593 -1.580 0.391; H -1.517 -1.683 0.777; H -0.386 -2.355 -0.218"}}, {"species": "EtOH", "name": "ethanol", "formula": "C2H6O", "smiles": "CCO", "spin": "singlet"}], "run_times": ["search over shapes, conformers and spins, with the learned potential OrbMol-v2, 4 runs (4 to 21 atoms): 11 to 142 s each on 4 vCPUs (AMD EPYC).", "PBE0-D3(BJ) relaxations and vibrations, in the DFT code (21 atoms): 62 s on 8 vCPUs (AMD EPYC).", "single points in four functionals, with PBE0's charges and bond orders, in the DFT code, 2 runs (21 to 25 atoms): 72 to 80 s each on 8 vCPUs (AMD EPYC).", "PBE0-D3(BJ) relaxations and vibrations, in the DFT code, 3 runs (4 to 16 atoms): 7 to 36 s each on 4 vCPUs (AMD EPYC).", "single points in four functionals, with PBE0's charges and bond orders, in the DFT code, 3 runs (4 to 16 atoms): 15 to 86 s each on 4 vCPUs (AMD EPYC).", "CCSD(T) in a triple-zeta basis, and MP2 in a quadruple-zeta one, in the DFT code, 2 runs (16 to 21 atoms): 33 to 178 s each on 16 vCPUs (AMD EPYC).", "CCSD(T) in a triple-zeta basis, and MP2 in a quadruple-zeta one, in the DFT code (4 atoms): 3 s on 4 vCPUs (AMD EPYC).", "CCSD(T) in a triple-zeta basis, and MP2 in a quadruple-zeta one, in the DFT code (9 atoms): 7 s on 8 vCPUs (AMD EPYC).", "search for the saddle point, with the learned potential OrbMol-v2 (25 atoms): 491 s on 4 vCPUs (AMD EPYC).", "PBE0-D3(BJ) saddle search and vibrations, in the DFT code (25 atoms): 67 s on 8 vCPUs (AMD EPYC).", "CCSD(T) in a triple-zeta basis, and MP2 in a quadruple-zeta one, in the DFT code (25 atoms): 223 s on 32 vCPUs (AMD EPYC)."]}